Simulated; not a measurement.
{"formula": "LaPdCd2", "space_group": "Cmcm", "property": "surface energy and work function", "of": {"face": "(0 0 1)", "termination": "Cd, with LaPd at 1.70 Å beneath it as cut"}, "method": {"name": "r²SCAN on a slab", "program": "dft", "known_error": "In our r²SCAN tests, work functions were 0.2 eV too low on average and up to 0.7 (37 faces of 16 crystals), and five elements' mean surface energies within 21% of measurement; compounds' are untested."}, "notes": ["The surface stress is rough: in our test on one face of a metal, it went from 0.8 to 1.9 N/m with the mesh and the thickness.", "The slab is bare and stoichiometric. A learned potential (PET-OMat) chose its cut and starting positions, from which r²SCAN relaxed it. A reconstruction may have been missed, and no other thickness was tried."], "structure": {"cell": {"a": 4.345, "b": 10.132, "c": 8.444}, "sites": [["La", "4c", 0, 0.0635, 0.25], ["Pd", "4c", 0, 0.7807, 0.25], ["Cd", "8f", 0, 0.3537, 0.0492]], "relaxed_in": "r²SCAN", "starting_structure": "a calculated one from the Materials Project", "slab": {"atoms": 16, "thickness_A": 16.9, "surface_cell": {"a": 4.35, "b": 5.51, "gamma": 66.8}}}, "values": {"surface_energy_J_per_m2": 1.04, "work_function_eV": 3.77, "tensile_surface_stress_averaged_over_directions_N_per_m": 0.8, "outer_atoms_move_out_from_slab_middle_A": {"Cd": -0.1}}, "ground_state": {"method": "r²SCAN", "program": "dft", "energy_above_hull_meV_per_atom": 0, "magnetic_order": "none"}, "notes_on_the_results": {"notes": ["The cut breaks 18.2 La–Cd (3.44 Å), 13.6 Cd–Cd (3.08 to 3.13 Å) and 9.1 Pd–Cd (2.87 Å) bonds per nm², for the two new faces together."]}, "run_times": {"this_property": ["The learned potential PET-OMat, first guess at the structure, which DFT may not use (8 atoms): 15 s on 4 vCPUs (AMD EPYC).", "The learned potential PET-OMat, screening and relaxations of candidate slabs, 3 runs (at most 112 atoms): from 35 s (1 face) to 2.9 min (14 faces) on 16 vCPUs (AMD EPYC), summing to 4.1 min.", "r²SCAN relaxation in a fixed cell, 3 runs (cell with vacuum, 4 steps): from 21 s (16 atoms, 81 k-points) to 72 s (32 atoms, 28 k-points) on 16 vCPUs, summing to 2.4 min.", "r²SCAN single point, 6 runs: from 13 s (8 atoms, 1,352 k-points) to 87 s (32 atoms, 50 k-points, cell with vacuum) on 16 vCPUs, summing to 3.8 min.", "Together these used 2.8 vCPU-hours.", "These runs were for 3 cuts of its faces together."]}}